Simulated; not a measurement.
{"formula": "Ga(NH3)F3", "space_group": "Aem2", "property": "surface energy and band edges", "of": {"face": "(1 1 1)", "terminations": ["F, with F at 0.32 Å and Ga2HF2 at 0.84 Å beneath it as cut", "F, with HF at 0.17 Å beneath it as cut"]}, "method": {"name": "r²SCAN+rVV10 on a slab", "program": "dft"}, "notes": ["The cut breaks 5.1 Ga–F (1.92 to 1.94 Å) bonds per nm², besides 7.6 H···F (1.86 to 1.98 Å) hydrogen bonds, for the two new faces together.", "The slab's two sides differ, so its energy and stress are their means, and any pair of numbers is in the order of the terminations.", "The slab is bare and stoichiometric. A learned potential (PET-OMat) chose its cut.", "The remaining notes are on the crystal's structure and ground state.", "The gap in r²SCAN+rVV10 is typically 20 to 30% too narrow, by our tests."], "caution": "Some of these results are doubtful; see the notes after them.", "structure": {"cell": {"a": 5.416, "b": 5.428, "c": 9.566}, "sites": [["Ga", "4c", 0.2514, 0.25, 0], ["N", "4c", 0.2022, 0.25, 0.2038], ["H", "4c", 0.0198, 0.25, 0.2319], ["H", "8d", 0.2813, 0.0981, 0.2481], ["F", "4a", 0, 0, 0.4765], ["F", "4b", 0.5, 0, 0.0175], ["F", "4c", 0.2951, 0.25, 0.8087]], "relaxed_in": "r²SCAN+rVV10", "starting_structure": "a measured one from the Crystallography Open Database", "slab": {"atoms": 80, "thickness_A": 17.8, "surface_cell": {"a": 5.5, "b": 7.67, "gamma": 69.5}}}, "values": {"mean_surface_energy_J_per_m2": null, "ionisation_energy_eV": null, "electron_affinity_eV": null}, "ground_state": {"method": "r²SCAN+rVV10", "program": "dft", "energy_above_hull_meV_per_atom": 0, "magnetic_order": "none"}, "notes_on_the_results": {"notes": ["As cut, the slab has an electric field inside, from a polar cut or from charge that passes between its sides, and it wasn't relaxed. Another termination of this face needn't have one. Such a field tilts a slab's levels, and makes its energy depend on its thickness. So its figures are unreliable, and none is given as a value."], "on_the_method": {"known_error": "None applies, since it gives no value."}}, "run_times": {"this_property": ["The learned potential PET-OMat, first guess at the structure, which DFT may not use (16 atoms): 8 s on 4 vCPUs (AMD EPYC).", "The learned potential PET-OMat, screening and relaxations of candidate slabs, 5 runs (at most 128 atoms): from 2.2 min (1 face) to 12 min (12 faces) on 16 vCPUs (AMD EPYC), summing to 26 min.", "r²SCAN+rVV10 relaxation in a fixed cell, 10 runs (9 k-points, cell with vacuum): from 11 s (32 atoms, 8 steps) to 2.2 min (128 atoms, 9 steps) on 16 vCPUs, summing to 10 min.", "r²SCAN+rVV10 single point, 24 runs: from 8 s (48 atoms, 16 k-points, cell with vacuum) to 3.3 min (80 atoms, 80 k-points, cell with vacuum) on 16 vCPUs, summing to 19 min.", "r²SCAN+rVV10 single point, 8 runs: from 11 s (16 atoms, 80 k-points) to 32 s (32 atoms, 42 k-points) on 4 vCPUs (Intel Xeon), summing to 2.7 min.", "r²SCAN+rVV10 single point with band energies, 5 runs (cell with vacuum): from 25 s (48 atoms, 16 k-points, bands at 38 k-points) to 1.9 min (128 atoms, 9 k-points, bands at 20 k-points) on 16 vCPUs, summing to 5.7 min.", "r²SCAN+rVV10 single point with band energies, 2 runs (16 atoms, bands at 1 k-point): 11 s (36 k-points) and 13 s (64 k-points) on 4 vCPUs (Intel Xeon).", "HSE06 single point with band energies (16 atoms, 36 k-points, bands at 3 k-points): 16 s on 16 vCPUs (Intel Xeon).", "HSE06 single point, 4 runs (cell with vacuum): from 18 s (32 atoms, 9 k-points) to 96 s (80 atoms, 4 k-points) on 16 vCPUs, summing to 3.6 min.", "Together these used 18 vCPU-hours.", "These runs were for 9 cuts of its faces together."]}}